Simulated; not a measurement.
{"formula": "Ca2ZrSnN4", "space_group": "P2/m", "property": "refractive index and optical absorption", "method": {"name": "r²SCAN by independent particles, moved to HSE06's gap, without excitons, local fields, phonons or spin–orbit coupling", "program": "dft", "known_error": "In our tests on 54 crystals with direct gaps over 1.2 eV, it missed the refractive index measured below the gap by 3% on average, while Abbe numbers were about a quarter too high, and absorption near the edge was often only half the measured."}, "notes": ["The onsets share the error of HSE06's gap. In our tests on 150 semiconductors to which it gave 1 to 4 eV, HSE06 missed the measured gap by 0.3 eV on average, and was up to about 1 eV too narrow in ionic ones.", "The remaining notes are on the crystal's structure and ground state.", "The gap in r²SCAN is typically 20 to 30% too narrow, by our tests."], "values": {"refractive_index_at_long_wavelengths": 2.63, "electronic_permittivity": 6.92, "refractive_index_at_589_nm": 2.87, "refractive_index_at_589_nm_by_polarisation": {"along c": 2.67, "perpendicular to the bc plane": 2.92, "along b": 3.01}, "birefringence_at_long_wavelengths": 0.215, "birefringence_at_589_nm": 0.337, "abbe_number": null, "onset_of_direct_absorption_at_1_per_μm_eV": 2.32, "onset_above_band_gap_eV": 0.18, "onset_of_direct_absorption_at_10_per_μm_eV": 2.88, "direct_absorption_at_589_nm_per_μm": 0, "efficiency_of_an_ideal_solar_cell_0.5_μm_thick_by_direct_absorption_percent": 14.7}, "structure": {"cell": {"a": 5.753, "b": 3.295, "c": 5.936, "beta": 109.8}, "sites": [["Ca", "1a", 0, 0, 0], ["Ca", "1e", 0.5, 0.5, 0], ["Zr", "1f", 0, 0.5, 0.5], ["Sn", "1g", 0.5, 0, 0.5], ["N", "2m", 0.2312, 0, 0.7209], ["N", "2n", 0.2628, 0.5, 0.2844]], "relaxed_in": "r²SCAN", "starting_structure": "a calculated one from the Alexandria database"}, "ground_state": {"method": "r²SCAN", "program": "dft", "energy_above_hull_meV_per_atom": 51, "magnetic_order": "none"}, "notes_on_the_results": {"notes": ["Every transition is moved up by 0.66 eV, which makes the least direct gap 2.25 eV, as in HSE06. The band gap in HSE06 is 2.15 eV, and without phonons nothing is absorbed between the two.", "The transition across r²SCAN's least direct gap, at Γ, is weak: its Kane energy 2|p|²/m is 0.54 eV, as a mean over polarisations. The first transition at that point whose mean Kane energy is 1 eV or more lies 0.06 eV higher.", "Some polarisation reaches 1 per μm at 2.28 eV, and at 2.60 eV all of them do, a spread of 0.31 eV. The first polarisation lies along b and the last at 26° from c, 90° apart.", "Up to 9 eV, the mean ε₂, smoothed by 0.1 eV, has peaks of 6.1 at 3.9 eV, 6.5 at 5.4 eV and 9.5 at 8.5 eV.", "The mean index rises by 0.2702 from 656 to 486 nm, for an Abbe number of 6.9, which doesn't count, since the crystal absorbs at or near those wavelengths.", "Sunlight (AM1.5G) offers 11.5 mA/cm² above the band gap of 2.15 eV, of which a film 500 nm thick on a mirror, with no reflection at its front, absorbs 8.6 by direct transitions. With only the radiative loss of a perfect absorber with that gap, a film's efficiency would be 14.7%."]}, "run_times": {"this_property": ["HSE06 single point with band energies (8 atoms, 128 k-points, bands at 2 k-points): 13 s on 16 vCPUs (AMD EPYC).", "r²SCAN single point with independent-particle optics (8 atoms, 144 k-points, 72-point k-mesh for the optics, 72 bands, k·p interpolation between the k-points): 37 s on 4 vCPUs (AMD EPYC).", "r²SCAN single point with independent-particle optics (8 atoms, 144 k-points, 1 k-point for the optics, 27 empty bands): 11 s on 4 vCPUs (AMD EPYC).", "Together these used 6.7 vCPU-minutes."]}}